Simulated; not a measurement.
{"formula": "Ba2TiO4", "space_group": "P2_1/c", "property": "point defect", "of": {"defect": "O vacancy", "site": ["O", "4e", 0.3336, 0.2397, 0.8116]}, "method": {"name": "DD-RSH-CAM supercell at one k-point, with the atoms relaxed from where r²SCAN left them after a search in PBEsol, and corrected for its size, with r²SCAN's changes of energy in a larger supercell of 112 atoms", "program": "VASP 6.6.1, with our DFT code for the band gap and the permittivities, and pydefect 0.10.1 for the correction", "known_error": "Seven anion vacancies' levels were 0.2 eV from measured ones on average; those tests had no larger supercell and no relaxation in the hybrid."}, "notes": ["An element's sites are numbered in the order in which the structure lists them.", "The remaining notes are on the crystal's structure and ground state.", "In a wide-gap oxide of Ti, V, Nb, Ta, Mo or W, the gap in r²SCAN is typically 0 to 15% below the measured edge of absorption, by our tests."], "caution": "Some of these results are doubtful; see the notes after them.", "values": {"stable_charges": null, "transition_levels": null}, "structure": {"cell": {"a": 6.148, "b": 7.682, "c": 11.873, "beta": 117.45}, "sites": [["Ba", "4e", 0.0251, -0.0011, 0.3007], ["Ba", "4e", 0.3069, 0.1594, 0.0743], ["Ti", "4e", 0.3434, 0.72, 0.0828], ["O", "4e", 0.1424, 0.6755, 0.6375], ["O", "4e", 0.2591, 0.6813, 0.4281], ["O", "4e", 0.2791, 0.0091, 0.5655], ["O", "4e", 0.3336, 0.2397, 0.8116]], "relaxed_in": "r²SCAN", "starting_structure": "a measured one from the Crystallography Open Database"}, "ground_state": {"method": "r²SCAN", "program": "our DFT code", "energy_above_hull_meV_per_atom": 0, "magnetic_order": "none"}, "notes_on_the_results": {"notes": ["Charges from +2 to −2 were calculated, in a supercell of 56 atoms whose images lie 9.8 Å apart. There, at one mean-value k-point, away from Γ, VASP relaxed 40 defect structures with PBEsol, and then, with r²SCAN, the best at each charge that the defect held. A relaxation stops, often at its first step in the second functional, once it is predicted to gain under 4 meV more in the first or 8 meV in the second, and that gain is counted. One that runs out of steps may have up to 50 meV left. The size correction (after Kumagai and Oba) uses a static permittivity of 13.0 to 16.5 by axis. Each of three sites of O had its own search through the charges. The numbers here are for the site O4, on which the defect costs least in r²SCAN, to within 0.1 eV, in mid-gap. Of the four sites that O has, only three were calculated.", "VASP then relaxed the perfect cell and five of the defect's structures in DD-RSH-CAM, on the same lattice. The perfect cell's atoms moved by up to 0.12 Å, which gained 0.41 eV, and the defect's structures were given the same moves beforehand. The valence-band top is the perfect cell's highest level, moved by r²SCAN's step from its k-point to the true top. The gap of 7.30 eV is DD-RSH-CAM's by our DFT code on r²SCAN's structure, plus the 0.06 eV by which relaxing widened it at the cell's k-point. DD-RSH-CAM's share of exact exchange falls from 100% at short range to 28% at long range, which is the inverse of the crystal's electronic permittivity, and is half way between at 0.4 Å. Where a band edge is made of d levels whose shell isn't full, DD-RSH-CAM's gap can be far too wide: by 1 to 3 eV in the monoxides from MnO to NiO (Liu et al., 2020, J. Phys.: Condens. Matter 32, 015502). In our tests it is 0.7 eV too wide in TiO₂, whose shell is empty, and in LiCoO₂, whose cobalt has no moment, it is 6.5 eV where HSE06 gives 4.2.", "With r²SCAN, VASP also relaxed the states that are stable or nearly so in a larger supercell, of 112 atoms whose images lie 13.1 Å apart, and corrected them likewise. That changed their energies by −0.03 eV at +2, −0.02 eV at +1, +0.01 eV at 0, +0.04 eV at −1 and +0.09 eV at −2. DD-RSH-CAM wasn't run in that cell, and its energies at those charges are given the same changes.", "Its levels in DD-RSH-CAM aren't settled, since not every run finished soundly.", "Counting from the valence-band top, the study from r²SCAN's energies, in HSE06's gap of 5.7 eV, has (+2/+1) at 3.43 eV; (+1/0) at 3.92 eV; (0/−1) at 5.30 eV; (−1/−2) at 5.65 eV. That puts (+2/+1) 2.30 eV, (+1/0) 1.81 eV, (0/−1) 0.44 eV and (−1/−2) 0.09 eV below HSE06's conduction-band bottom. Not all of that study's levels are settled.", "These further numbers aren't settled. A state at a charge of +2 isn't counted, since in the hybrid even the atoms far from the defect moved a long way. If it is counted, then by DD-RSH-CAM's own states, at +2, +1, 0, −1 and −2, (+2/+1) lies 2.85 eV below the conduction-band bottom, (+1/0) lies 2.27 eV below the conduction-band bottom, (0/−1) lies 1.03 eV below the conduction-band bottom and (−1/−2) lies 0.10 eV below the conduction-band bottom."]}, "run_times": {"this_property": ["Our DFT code, r²SCAN DFPT permittivity and Born charges with their ground state (28 atoms, 24 k-points, further k-points of its own for the field's response): 57 s on 16 vCPUs (AMD EPYC).", "Our DFT code, RPA@r²SCAN dielectric matrix at one q-point with its ground state (28 atoms, 2 k-points, 2,076 empty bands, 150 eV screening cutoff): 1.7 min on 16 vCPUs (AMD EPYC).", "Our DFT code, DD-RSH-CAM single point (28 atoms, 12 k-points): 2.0 min on 16 vCPUs (AMD EPYC).", "Our DFT code, DD-RSH-CAM's screened stand-in single point with band energies (28 atoms, 12 k-points, bands at 7 k-points): 5.8 min on 16 vCPUs (AMD EPYC).", "Our DFT code, r²SCAN single point (28 atoms, 24 k-points): 14 s on 4 vCPUs (AMD EPYC).", "Our DFT code, HSE06 single point with band energies (28 atoms, 12 k-points, bands at 7 k-points): 4.8 min on 16 vCPUs (AMD EPYC).", "Our DFT code, r²SCAN single point with band energies (28 atoms, 40 k-points, bands at 4 k-points): 10 s on 16 vCPUs (AMD EPYC).", "Our DFT code, r²SCAN DFPT Γ-point phonons, permittivity and Born charges with their ground state (28 atoms, 24 k-points, further k-points of its own for the field's response): 1.8 min on 16 vCPUs (AMD EPYC).", "pydefect, finite-size charge corrections, 59 runs: 2 to 3 s each on 4 vCPUs, summing to 2.0 min.", "Its runs, timed or not, include those on the perfect crystal, and the semilocal search for the defect's structures."]}}